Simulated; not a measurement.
{"formula": "BiCr3(BO3)4", "space_group": "R32", "property": "electric field gradients and quadrupole couplings", "method": {"name": "r²SCAN+U (U = 1 eV on Cr)", "program": "dft", "known_error": "In our tests on 74 crystals, none a known magnet or with a U, 83 quadrupole couplings lay typically 10% from the measured ones, but small ones can be far off, and in four salts with nearly degenerate d orbitals Fe's Mössbauer splittings were mostly 1.6 to 3 times too large."}, "notes": ["The gradients are for atoms at rest. Vzz is the tensor's principal value of largest size. A coupling is the size of eQVzz/h, for the isotope's tabulated quadrupole moment Q (Stone, IAEA, INDC(NDS)-0833, 2021, and for Bi arXiv:2503.19488). A site's number counts its element's sites in the structure's order. The gradients are calculated with harder PAW data than usual, which can change the gradients at elements other than Bi by about a tenth.", "Spin–orbit coupling is left out, which can move the gradients at and beside Bi. In our tests it moved some heavy elements' by next to nothing, and Bi's in Bi₂Se₃ by over half.", "The gradients are those of the magnetic state, whose order, uneven filling of the orbitals or slight distortion can give a site a gradient or an asymmetry that the structure's symmetry forbids. Where it makes a site's atoms differ, the largest is given. An NQR line leaves out the hyperfine field of that order, which would split it.", "The remaining notes are on the crystal's structure and ground state.", "In our tests on oxides, the gap in r²SCAN with a U missed measured ones by 0.5 eV on average, and was about as often too wide as too narrow.", "With spin–orbit coupling a gap in r²SCAN+U is usually too narrow, so it needn't be nearer the real one than the gap without.", "r²SCAN+U can choose the wrong magnetic order, or give one to a crystal that really has none."], "structure": {"cell": {"a": 9.535, "c": 7.522}, "sites": [["Bi", "3a", 0, 0, 0], ["Cr", "9d", 0.5562, 0, 0], ["B", "3b", 0, 0, 0.5], ["B", "9e", 0.4431, 0, 0.5], ["O", "9e", 0.5879, 0, 0.5], ["O", "9e", 0.8552, 0, 0.5], ["O", "18f", 0.03, 0.218, 0.185]], "relaxed_in": "r²SCAN+U (U = 1 eV on Cr)", "starting_structure": "a calculated one from the Alexandria database"}, "values": {"sites": {"Bi": {"Vzz_1e21_V_per_m2": -11.0, "asymmetry": 0.0, "Vzz_axis": "along c", "isotope": "209Bi", "quadrupole_coupling_size_MHz": 112, "highest_NQR_line_MHz": 18.7}, "Cr": {"Vzz_1e21_V_per_m2": 0.9, "asymmetry": 0.76, "isotope": "53Cr", "quadrupole_coupling_size_MHz": 3.28, "highest_NQR_line_MHz": 1.79}, "B1": {"Vzz_1e21_V_per_m2": 3.26, "asymmetry": 0.0, "isotope": "11B", "quadrupole_coupling_size_MHz": 3.2, "highest_NQR_line_MHz": 1.6}, "B2": {"Vzz_1e21_V_per_m2": 3.18, "asymmetry": 0.09, "isotope": "11B", "quadrupole_coupling_size_MHz": 3.12, "highest_NQR_line_MHz": 1.56}, "O1": {"Vzz_1e21_V_per_m2": -6.62, "asymmetry": 0.68, "isotope": "17O", "quadrupole_coupling_size_MHz": 4.1, "highest_NQR_line_MHz": 1.14}, "O2": {"Vzz_1e21_V_per_m2": -8.68, "asymmetry": 0.49, "isotope": "17O", "quadrupole_coupling_size_MHz": 5.37, "highest_NQR_line_MHz": 1.55}, "O3": {"Vzz_1e21_V_per_m2": -7.1, "asymmetry": 0.55, "isotope": "17O", "quadrupole_coupling_size_MHz": 4.4, "highest_NQR_line_MHz": 1.25}}}, "ground_state": {"method": "r²SCAN+U", "program": "dft", "energy_above_hull_meV_per_atom": 7, "magnetic_order": "ferromagnetic"}, "notes_on_the_results": {"notes": ["By Löwdin's projections, Bi's p orbital along the axis of Vzz holds 0.50 electrons, and the two across it 0.45 each on average. These counts move charge from anions to cations, so they compare only between sites with like neighbours, and to about 0.03 electron. In our tests an imbalance of under 0.2 electron followed the gradient poorly."]}, "run_times": {"this_property": ["r²SCAN+U single point with electric field gradients (20 atoms, 256 k-points, spin-polarised, 800 eV cutoff): 49 s on 16 vCPUs (AMD EPYC).", "r²SCAN+U single point (20 atoms, 256 k-points, spin-polarised): 29 s on 16 vCPUs (AMD EPYC).", "Together these used 21 vCPU-minutes."]}}